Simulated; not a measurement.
{"what": "One Ar atom of 25 eV hits bare Ru(0001), along the normal, as an ion from a plasma would", "aimed_at": "point 2 of an evenly scattered sequence", "series": "Other records change one of the energy, the projectile, the angle, the aim and the surface.", "method": "Born–Oppenheimer dynamics on r²SCAN forces from plane-wave PAW DFT in VASP, at a cutoff of 400 eV, with the PAW files Ru_sv_GW and Ar_GW, the Γ point, Gaussian smearing of 0.2 eV and no dipole correction. Our script moved the atoms by velocity Verlet, with a varying time step. The slab was relaxed in r²SCAN, to forces of 0.02 eV/Å, and starts at rest, with no thermal or zero-point motion. The Ar arrives as a neutral atom with 25 eV far from the surface, and stands for an ion that has been neutralised on its way in. The atoms at the slab's back are on weak springs, with friction and a mass of at least 16 daltons, so that they take up the shock as a deep solid would. Atoms over 5.3 Å to the side of the first contact have a weaker friction, which takes up what would have spread sideways, unless the projectile has touched them or they're off their sites. Spin-polarised states are tried as atoms come loose, but only for H and for those with two or more unpaired electrons when free, and not always for fast ones, which can be taken out from 1 Å beyond a bond's length. If a trial's state is lower, and the atom or group that gains the moment is loose, that gets the difference back as motion, having been pulled back by too high a state. Otherwise the difference is lost. Whatever comes clear of the slab is taken out of the cell, and its energy is corrected for the rest of its way by calculating it and the slab apart. The run ends 60 fs after the last atom had 1 eV or was on its way out, or at a limit of time or steps. It goes on for up to 510 fs after the hardest collision while a halogen, or a projectile heavier than He, is driven in and most of the energy is potential, since it may then rebound. If a bond has changed, an atom other than H is over 2 Å from its place, or the slab has gained or lost an atom, it's then relaxed with its back held, which is a sudden quench.", "surface": "The slab was cut from the bulk crystal, with 5 atomic layers. The lowest 2 are held at the bulk's places. For this impact it was repeated sideways, to 2.33 times the area. The cell is Ru₁₄₀, over 176 Å², and 8.4 Å thick. Here only 28 atoms count as its back, and the rest are free.", "known_errors": "This is one trajectory, and no yield or mean. The first collision changes smoothly with the aim and the energy, but what leaves and what damage stays can change wholly with a shift of a few tenths of an Å, as a real surface's vibrations would bring. The surface is undamaged, where one under a plasma is soon disordered. The electrons stay in their ground state, so an ion's neutralisation energy and any heating of the electrons are left out. Along the part of its path that lies no more than 1 Å outside the slab, Lindhard and Scharff's formula puts the projectile's loss to them at 0.5 eV (2% of its energy), which is only a rough guide for so slow an atom. The usual cells' sizes and frictions were tested with the learned potential NEP89 and a ZBL repulsion, on 780 impacts of Ar at 25 to 75 eV on 13 surfaces, against cells of about 800 to 1,500 atoms, which for the amorphous ones were wider but no deeper. The projectile's fate was the same in 97%, and the energy that it kept differed by a mean 0.4% of the impact's. Where either cell lost an atom off its top, both lost as many in about 70%. The counts of broken bonds differed by 28% of their mean. In r²SCAN this method passed our check against measured scattering and trapping of noble gases on Pt and W, which doesn't test damage or sputtering. For Xe of 4 to 14 eV on Pt(111), the 89 of 96 trajectories that left at the measured angles lost a mean 47% of their energy, against 53% measured at 800 K (Rettner, Barker and Bethune, Phys. Rev. Lett. 67, 2183 (1991), read off a later replot). Their mean error was 11% of the loss, and 34% of its larger changes, of which 94% had the right sign. That met the mark that we had set beforehand. Of He atoms of 8, 15 and 25 eV on W(100), in a narrower cell of 64 atoms with the c(2×2) reconstruction, 0 of 32, 4 of 32, 9 of 32 weren't reflected, which a thin slab and a short run overstate, against 1%, 6%, 20% measured (van Gorkum and Kornelsen, Radiat. Eff. 52, 25 (1980)). That met the mark that we had set beforehand.", "depths": "Depths count down from the host's top, which is the highest atom of its own elements in the slab at rest, outside any loose molecule, and are negative above that. Bonds are judged by distance.", "first_atoms_near_the_line_of_flight_in_r²SCAN": [{"atom": "Ru", "depth_Å": 0.0, "off_the_line_by_Å": 1.49, "bonded_to": "9 Ru", "its_shortest_bond_Å": 2.57, "Bader_charge_e": -0.06}, {"atom": "Ru", "depth_Å": 0.0, "off_the_line_by_Å": 1.54, "bonded_to": "9 Ru", "its_shortest_bond_Å": 2.57, "Bader_charge_e": -0.06}, {"atom": "Ru", "depth_Å": 0.0, "off_the_line_by_Å": 1.64, "bonded_to": "9 Ru", "its_shortest_bond_Å": 2.57, "Bader_charge_e": -0.06}, {"atom": "Ru", "depth_Å": 2.05, "off_the_line_by_Å": 1.47, "bonded_to": "12 Ru", "its_shortest_bond_Å": 2.57, "Bader_charge_e": 0.07}], "outcome_in_r²SCAN": "The Ar is reflected, and keeps 2.99 eV (12.0% of its energy). Nothing else leaves within 360 fs. No bond is left broken or new.", "the_trajectory_in_r²SCAN": {"fs": 360, "steps": 96, "the_projectile's_greatest_depth_Å": -0.38, "its_closest_approaches_Å": {"Ru": 1.73}, "what_came_clear": [{"what": "Ar", "through": "the top", "clear_after_fs": 164, "kinetic_energy_far_away_eV": 2.99, "degrees_from_the_normal": 5, "turned_by_degrees": 175, "cost_of_the_rest_of_its_way_when_taken_out_eV": 0.03}], "greatest_kinetic_energy_of_one_of_the_slab's_atoms_eV": {"Ru": {"in_the_trajectory": 4.52, "from_a_head-on_collision_of_two_free_atoms": 20.3}}, "where_the_energy_is_at_the_end_eV": {"the_motion_of_all_that_left": 2.99, "the_motion_of_all_that_stayed": 3.32, "potential_energy": 11.29, "taken_up_by_friction": 7.49, "lost_by_the_total's_error": -0.08}, "some_steps": {"columns": ["fs", "the projectile's depth, Å", "its kinetic energy, eV", "its nearest atom, Å", "the slab's kinetic energy, eV", "the potential energy, eV"], "rows": [[1.2, -3.82, 25.03, "Ru 4.10", 0.0, -0.03], [7.1, -3.17, 24.96, "Ru 3.50", 0.0, 0.01], [13.0, -2.52, 24.59, "Ru 2.93", 0.0, 0.37], [19.0, -1.87, 23.14, "Ru 2.40", 0.01, 1.8], [25.4, -1.23, 17.57, "Ru 1.95", 0.15, 7.21], [31.9, -0.74, 7.26, "Ru 1.74", 1.72, 16.02], [36.4, -0.53, 2.62, "Ru 1.75", 5.18, 17.18], [74.8, -0.9, 1.75, "Ru 2.62", 9.45, 13.75], [95.2, -1.56, 2.54, "Ru 2.84", 8.17, 14.16], [113.2, -2.21, 2.89, "Ru 3.14", 4.63, 17.17], [147.4, -3.51, 3.02, "Ru 4.06", 8.04, 12.65], [164.4, -4.15, 3.02, "Ru 4.60", 9.24, 11.04], [204.6, null, null, null, 13.86, 4.66], [330.4, null, null, null, 5.4, 9.78]]}}, "the_hardest_collision": {"about": "The step with the greatest force on the projectile, before anything had left. Its potential energy counts from the slab at rest and the projectile far away, and is a single point in each method on r²SCAN's structures. ", "fs": 31.9, "depth_Å": -0.74, "nearest_atom": "Ru", "distance_Å": 1.74, "r²SCAN_force_eV_per_Å": 24.4, "the_projectile's_kinetic_energy_eV": 7.26, "potential_energy_eV": {"r²SCAN": 16.02, "r²SCAN+rVV10": 15.78, "PBEsol": 14.98, "RPBE": 17.12}, "the_methods'_spread": "2.14 eV, which is 9% of the impact's energy"}, "starting_structure": {"about": "36 atoms at and beneath the first contact, relaxed in r²SCAN. All places are in Cartesian Å, with x and y from the aim, and z from the host's top. The line of flight crosses x = y = 0 at z = 2.00.", "cell": [[9.343, -10.788, 0.0], [14.014, 2.697, 0.0], [0.0, 0.0, 22.4]], "atoms": ["Ru 0.80 1.26 0.00", "Ru -1.54 -0.09 0.00", "Ru 0.80 -1.44 0.00", "Ru -1.54 2.61 0.00", "Ru 3.13 -0.09 0.00", "Ru -1.54 -2.79 0.00", "Ru 0.80 3.96 0.00", "Ru -3.87 1.26 0.00", "Ru 3.13 2.61 0.00", "Ru -3.87 -1.44 0.00", "Ru 3.13 -2.79 0.00", "Ru 0.80 -4.13 0.00", "Ru -1.54 5.31 0.00", "Ru -3.87 3.96 0.00", "Ru 5.47 1.26 0.00", "Ru 5.47 -1.44 0.00", "Ru -3.87 -4.13 0.00", "Ru -1.54 -5.48 0.00", "Ru -0.76 1.26 -2.05", "Ru 1.58 -0.09 -2.05", "Ru -0.76 -1.44 -2.05", "Ru 1.58 2.61 -2.05", "Ru -3.09 -0.09 -2.05", "Ru 1.58 -2.79 -2.05", "Ru -0.76 3.96 -2.05", "Ru -3.09 2.61 -2.05", "Ru 3.91 1.26 -2.05", "Ru -3.09 -2.79 -2.05", "Ru 3.91 -1.44 -2.05", "Ru -0.76 -4.13 -2.05", "Ru 0.80 1.26 -4.20", "Ru -1.54 -0.09 -4.20", "Ru 0.80 -1.44 -4.20", "Ru -1.54 2.61 -4.20", "Ru 3.13 -0.09 -4.20", "Ru -1.54 -2.79 -4.20"]}, "run_times": ["a relaxation in VASP, with no result: 5,925 s on 32 vCPUs (AMD EPYC).", "r²SCAN relaxation in VASP (140 atoms): 9,055 s on 32 vCPUs (Intel Xeon).", "single points of a free atom or molecule in VASP, in several spin states (r²SCAN) (1 atoms): 32 s on 16 vCPUs (AMD EPYC).", "a leg of a r²SCAN trajectory in VASP, 3 runs (141 atoms): 10,362 to 12,683 s each on 32 vCPUs (AMD EPYC, Intel Xeon).", "single points in VASP (r²SCAN, r²SCAN+rVV10, PBEsol, RPBE), 2 runs (140 to 141 atoms): 2,383 to 3,000 s each on 32 vCPUs (AMD EPYC).", "single points of a free atom or molecule in VASP, in several spin states (r²SCAN, r²SCAN+rVV10, PBEsol, RPBE) (1 atoms): 54 s on 16 vCPUs (AMD EPYC).", "r²SCAN relaxation in VASP, after an impact (140 atoms): 5,094 s on 32 vCPUs (AMD EPYC).", "r²SCAN single point in VASP, with Bader's charges by critic2 (140 atoms): 2,023 s on 32 vCPUs (AMD EPYC)."]}